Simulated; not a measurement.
{"formula": "C6H7N3O3", "space_group": "P2_12_12_1", "property": "point defect", "of": {"defect": "N vacancy", "site": ["N", "4a", 0.1868, 0.9266, 0.8715]}, "method": {"name": "r²SCAN+rVV10 supercell at one k-point, searched from several starting structures in PBEsol, corrected for its size, and set against HSE06's band edges", "program": "VASP 6.6.1, with our DFT code for the band edges and the permittivity, and pydefect 0.10.1 for the correction", "known_error": "Seven anion vacancies' levels were 0.6 eV from measured ones on average; formation energies were 0.5 eV off for Schottky and Frenkel pairs, nearly all in halides, and a like calculation of neutral oxygen vacancies was 0.8 eV off."}, "notes": ["Charges from +3 to −1 were calculated, in a supercell of 152 atoms whose images lie 9.0 Å apart. There, at one mean-value k-point, away from Γ, VASP relaxed 19 defect structures with PBEsol, and then, with r²SCAN+rVV10, the best at each charge that the defect held. A relaxation stops, often at its first step in the second functional, once it is predicted to gain under 4 meV more in the first or 8 meV in the second, and that gain is counted. One that runs out of steps may have up to 50 meV left. The size correction (after Kumagai and Oba) uses a static permittivity taken as 2.8 to 3.1 by axis. In our DFT code's perturbation theory with r²SCAN a polar vibration is too near zero in frequency to fix the permittivity, and that vibration is taken as real and very soft. Of three sites it is on the one that is lowest at a charge of +1, by 0.12 and 0.13 eV in PBEsol. Its other charges were started only there, and on another site its levels may differ.", "The remaining notes are on the crystal's structure and ground state.", "In a crystal of molecules, the gap in r²SCAN+rVV10 was typically 35 to 45% narrower than by G₀W₀ in our tests."], "caution": "Some of these results are doubtful; see the notes after them.", "structure": {"cell": {"a": 5.675, "b": 7.044, "c": 17.011}, "sites": [["C", "4a", 0.0541, 0.0091, 0.1188], ["C", "4a", 0.0587, 0.1445, 0.1883], ["C", "4a", 0.0552, 0.8134, 0.4147], ["C", "4a", 0.14, 0.228, 0.808], ["C", "4a", 0.1767, 0.6575, 0.27], ["C", "4a", 0.1949, 0.1344, 0.8857], ["H", "4a", -0.0033, 0.9101, 0.461], ["H", "4a", 0.008, 0.1571, 0.7724], ["H", "4a", 0.0538, 0.3836, 0.3714], ["H", "4a", 0.0653, 0.1743, 0.9301], ["H", "4a", 0.2024, 0.1196, 0.2293], ["H", "4a", 0.1777, 0.6366, 0.2069], ["H", "4a", 0.2326, 0.9691, 0.1015], ["O", "4a", 0.0514, 0.6227, 0.4423], ["O", "4a", 0.1055, 0.3219, 0.148], ["O", "4a", 0.1265, 0.4304, 0.8097], ["N", "4a", -0.0277, 0.2234, 0.5324], ["N", "4a", 0.1011, 0.8298, 0.9241], ["N", "4a", 0.1868, 0.9266, 0.8715]], "relaxed_in": "r²SCAN+rVV10", "starting_structure": "a measured one from the Crystallography Open Database"}, "values": {"host_band_gap_eV": 5.21, "stable_charges": [1, 0, -1], "transition_levels": [{"charges": "+1/0", "above_valence_band_eV": 0.69, "below_conduction_band_eV": 4.52}, {"charges": "0/-1", "above_valence_band_eV": 3.73, "below_conduction_band_eV": 1.48}], "formation_energy_with_fermi_level_at_valence_band_top_eV": {"+1": -2.23, "0": -1.54, "-1": 2.19}, "formation_energy_with_fermi_level_in_mid_gap_eV": -1.54, "growth_for_these_energies": {"chemical_potentials_from_elements_at_0_K_eV": {"N": -0.03}, "in_equilibrium_with": ["the phases into which the crystal would decompose, in its place", "elemental C", "solid C₃H₃O₃N₃ from the Materials Project", "solid NH₄CH₂O₂N from the Materials Project", "solid NH₄HCO₃ from the Materials Project"]}, "unpaired_electrons": {"+1": 0, "0": 1, "-1": 0}, "capture_of_a_carrier": {"charge_before": -1, "captures": "hole", "zero_phonon_line_eV": 3.73, "relaxation_energy_eV": 1.37, "mean_phonon_energy_meV": null, "huang_rhys_factor": null, "classical_barrier_to_nonradiative_capture_eV": null, "emission_peak_if_radiative_eV": 2.36, "emission_width_at_300_K_eV": 0.73}}, "ground_state": {"method": "r²SCAN+rVV10", "program": "our DFT code", "energy_above_hull_meV_per_atom": 459, "magnetic_order": "none"}, "notes_on_the_results": {"notes": ["Its formation energy is below zero at every Fermi level, so either the crystal takes up this defect in bulk, or a competing phase that would limit it isn't listed.", "Aligned by the mean electrostatic potential, HSE06's valence-band top lies 0.64 eV below r²SCAN+rVV10's, and its conduction-band bottom 0.54 eV above r²SCAN+rVV10's, whose gap is 4.04 eV with the supercell's settings. Unless it is said below, a deep level stays put while those edges move, so its depth changes by that edge's shift.", "At a charge of +1, one H atom nearby moves 2.4 Å, and then has 1 C at 1.10 Å, while 2 other H atoms move 1.7 to 2.2 Å, and one C and one O have formed a bond of 1.69 Å. At a charge of 0, with one unpaired electron and 67% of the atoms' spin on two C, one H atom nearby moves 2.4 Å, and then has 1 C at 1.08 Å, while 2 other H atoms move 1.7 to 2.3 Å, and one C and one O have formed a bond of 1.43 Å. At a charge of −1, one H atom nearby moves 2.1 Å, and then has 1 C at 1.09 Å, while 4 other H atoms move 1.1 to 1.7 Å.", "By these energies the crystal can't form from H₂, N₂ and O₂ at 1000 K and 1 bar (−0.71 eV for H, −1.03 eV for N and −1.10 eV for O), so, of the growths that its competing phases allow, the one that needs the least of those gases is taken, whether or not it is the best. These energies put the crystal 458 meV per atom above its competing phases of other formulas, so it is taken as level with them, which narrows the chemical potentials' range or fixes them.", "At a charge of −1 the defect can capture a hole from the valence-band top, which frees 3.73 eV. The atoms then rearrange, by 11.7 amu^½ Å in mass-weighted distance, and give 1.37 eV to phonons, so the emission peaks at 2.36 eV. Of that relaxation, 0.06 eV is the correction for the cell's size, mostly for the ions' polarisation beyond it. The motion and its forces are only those within the cell. An atom moves by 1.5 Å or more, so that distance is too long if a like site lies nearer. By the forces that set off that motion, the phonons' mean energy is 54 meV, and so the Huang–Rhys factor is 25. That makes the band 0.64 eV wide at half its height in the cold, and 0.73 eV at 300 K. The two states' parabolas cross 1.0 eV up, which is the classical barrier to capture without light. Any error in HSE06's gap passes into these energies. One pair of parabolas doesn't describe so long a move, so the phonons' energy, the Huang–Rhys factor and the barrier can't be trusted. The hole is taken from its band's edge, though by this method it first traps itself in this crystal, by 0.30 eV, which would lower the zero-phonon line by as much. In our tests in GaN, this method's emission peaks were 0.15 to 0.9 eV too low.", "No growth is in equilibrium with so unstable a crystal. Its own atoms' chemical potentials are on average 0.46 eV higher than those that are used, and one element's may be many times that, which would shift the formation energies, but not the levels.", "By this method, the last electron at a charge of −1 is bound hardly more deeply, if at all, than one that traps itself in the perfect crystal, which gains 1.36 eV with its self-interaction avoided. So it may belong or pass to the host, and that charge may not be stable. Only the nearest neighbours are listed, so longer bonds may be left out. HSE06 often makes so wide a gap too narrow, by a few tenths of an eV or, in the widest, by over 2 eV, so levels may lie further from one edge or both than is given, and one just inside the true gap may be missed. The edges' error also passes into the formation energies of charged states, and of those with a shallow or localised carrier.", "The remaining notes are on the crystal's structure and ground state.", "The crystal's relaxation moved far from the starting structure.", "Its volume ends 8% smaller than in the measured structure from which it began. The calculation leaves out thermal and zero-point expansion."]}, "run_times": {"this_property": ["Our DFT code, r²SCAN single point (76 atoms, 12 k-points): 41 s on 4 vCPUs (Intel Xeon).", "Our DFT code, r²SCAN single point (76 atoms, 64 k-points): 64 s on 16 vCPUs (Intel Xeon).", "Our DFT code, r²SCAN single point with band energies, 4 runs (76 atoms): from 15 s (12 k-points, bands at 6 k-points) to 32 s (12 k-points, bands at 17 k-points) on 16 vCPUs (Intel Xeon), summing to 92 s.", "Our DFT code, HSE06 single point with band energies (76 atoms, 8 k-points, bands at 1 k-point): 2.8 min on 16 vCPUs (Intel Xeon).", "Our DFT code, r²SCAN DFPT Γ-point phonons, permittivity and Born charges with their ground state (76 atoms, 12 k-points, further k-points of its own for the field's response): 4.0 min on 16 vCPUs (Intel Xeon).", "pydefect, finite-size charge corrections, 23 runs: 2 to 4 s each on 4 vCPUs, summing to 66 s.", "Its runs, timed or not, include those on the perfect crystal, and any on an element, but not those behind its hull of competing phases."]}}